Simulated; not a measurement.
{"material": "Sb on CdZnTe₂(001)", "family": "semiconductors under one contact", "design": {"semiconductor": "CdZnTe2", "face": "(001)", "contact": "Sb"}, "name": "Sb on CdZnTe₂(001)", "semiconductor": "CdZnTe2", "semiconductor_face": "(001)", "contact": "Sb", "contact_structure": "arsenic type", "contact_space_group": "R-3m", "spin": "none, so any magnetic order is left out", "terminating_element": null, "segregated_element": null, "method": "Periodic cells of alternating semiconductor and contact, each with two interfaces and its own orientation of the contact, which takes the strain. The learned potential PET-MAD chose each cell's endings and arrangement. Our DFT code then relaxed all but the semiconductor's middle in r²SCAN (PAW, 480 eV). A barrier joins r²SCAN's Fermi level to the bulk's HSE06 band edges through the electrostatic potential in that middle, with spin–orbit coupling in the valence edge. It and the interface energy are means of the cell's two interfaces. The interface energy is against the bulk semiconductor and the strained contact, whose strain energy is the learned potential's, at the chemical potentials given, which are in the middle of any range that is left free, and against the pure element for any added atoms. That with no reservoir has each cell at the potentials that favour it least, of those that the two crystals allow with the difference between the two mixed elements held as given. A relaxation has settled once its forces are under 0.12 eV/Å and the next step promises under 0.03 eV, or once they are under 0.35 eV/Å and two steps have gained under 0.03 eV.", "check_against_measurements": {"summary": "The calculated electron barriers were compared with 84 published values, for cleanly laid metals and a few silicides on 16 semiconductors, and their difference between two semiconductors under one contact was 0.42 eV off (root mean square), or 0.38 eV without two partly finished cases. Diamond, SiC, GaN and ZnO were then set aside, as their barriers had been 0.6 to 1.2 eV off in separate checks of changing the contact, and on the other eleven it was 0.30 eV off, against 0.58 eV for predicting none, with barriers that were 0.16 eV too low on average, and nearly 0.4 eV on ZnS, ZnTe and CdTe. The difference between two contacts on one III–V crystal was worse than predicting none, and so was that between two nitrides or other such compounds on Si or Ge. On Ge, counting a later comparison, six of the seven contacts that were calculated under 0.35 eV measure 0.49 to 0.60. The ordered alloys, InAs, GaSb, AlSb, AlP, BP, BAs, BeTe, CdSe, the polar faces of CdS, compound contacts on any of these but Si and Ge, hole barriers, interface energies and the effect of changing the face are unchecked.", "properties": {"electron barrier": {"bar": "missed, with an error in a change of 0.42 eV, against a bar of 0.40 and 1.50 for predicting no change, once two partly finished cases are counted", "least_change_taken_as_resolved": "0.45 eV"}}, "failed": {"a barrier's change between two contacts on one III–V crystal": "an error in a change of 0.22 eV, against a bar of 0.40 and 0.17 for predicting no change", "a barrier's change between two nitrides or other such compounds on Si or Ge": "an error in a change of 0.36 eV, against a bar of 0.40 and 0.26 for predicting no change"}}, "notes": ["with one cell, the barrier is that of the arrangement found, and another search could give a different one", "every interface is clean and at 0 K; the search lets the outer 3 to 4 Å of each crystal mix, which for a reactive metal can take up most or all of the contact, as that may be only 11 Å thick", "the search is short and can miss the lowest arrangement, and the barriers have no image lowering or band bending", "the k-mesh is shifted to leave out the zone's centre, so states at a band's very edge aren't sampled; a negative barrier means that the Fermi level lies in the band, and its size is rough", "VASP supplied the band edges' small steps from the k-mesh to the true extrema, and the spin–orbit shift", "the two mixed elements' chemical potentials differ as the energies of formation of CdTe and ZnTe do, or as nearly as the contact allows", "CdZnTe₂ is an ordered crystal, which stands for the alloy with equal parts", "a parent compound's calculated gap is 0.2 to 0.4 eV too narrow, so this crystal's is probably narrower than the real alloy's"], "caution": "Some of these results are doubtful; see the notes after them.", "electron_barrier_eV": 1.17, "hole_barrier_eV": 0.31, "hse06_band_gap_eV": 1.48, "interface_energy_J_per_m2": 0.62, "interface_energy_with_no_reservoir_J_per_m2": 0.62, "values_are": "means over the cells", "cells_without_a_result": 0, "barrier_standard_error_eV": 0.14, "barrier_standard_error_is": "from the 0.14 eV by which such a contact's cells usually scatter", "chemical_potentials_against_the_elements_eV": {"Cd": -0.56, "Zn": -0.56, "Te": -0.56, "Sb": 0.0}, "cells": [{"contact_face": "(01-12)", "contact_strains_percent": [2.9, -3.0], "area_angstrom2": 39.9, "formula": "Cd10Sb20Te16Zn6", "electron_barrier_eV": 1.17, "hole_barrier_eV": 0.31, "interface_energy_J_per_m2": 0.62, "k_mesh": [4, 4, 1], "largest_force_eV_per_angstrom": 0.057, "relaxation_settled": true, "thickest_mixed_layer_angstrom": 0.0, "contact_atoms": 20, "contact_atoms_over_3.6_angstrom_from_the_semiconductors": 18, "structure_from_the_learned_potential": {"lattice_angstrom": [[4.468, 4.468, 0.0], [-4.468, 4.468, 0.0], [2.128, 1.422, 42.169]], "species": ["Sb", "Sb", "Sb", "Sb", "Cd", "Te", "Te", "Cd", "Cd", "Te", "Te", "Zn", "Zn", "Te", "Te", "Cd", "Cd", "Te", "Te", "Zn", "Zn", "Te", "Te", "Cd", "Cd", "Te", "Te", "Zn", "Zn", "Te", "Te", "Cd", "Cd", "Te", "Te", "Cd", "Sb", "Sb", "Sb", "Sb", "Sb", "Sb", "Sb", "Sb", "Sb", "Sb", "Sb", "Sb", "Sb", "Sb", "Sb", "Sb"], "cartesian_positions_angstrom": [[2.211, 3.072, -16.425], [-2.228, 3.082, -16.408], [-0.004, 1.172, -16.318], [-0.011, 5.72, -16.302], [-0.012, 4.772, -13.548], [-2.586, 4.462, -12.765], [2.567, 4.461, -12.78], [-2.197, 2.24, -11.058], [2.208, 2.244, -11.056], [0.002, 6.684, -9.32], [0.002, 2.244, -9.281], [0.0, -0.018, -7.862], [0.0, 4.476, -7.843], [2.234, 4.468, -6.376], [-2.234, 4.468, -6.376], [2.234, 2.234, -4.653], [2.234, 6.702, -4.653], [0.0, 6.702, -2.929], [0.0, 2.234, -2.929], [0.0, 0.0, -1.464], [0.0, 4.468, -1.464], [2.234, 4.468, 0.0], [-2.234, 4.468, 0.0], [2.234, 2.234, 1.724], [2.234, 6.702, 1.724], [0.0, 6.702, 3.447], [0.0, 2.234, 3.447], [0.0, 0.0, 4.912], [0.0, 4.468, 4.912], [2.234, 4.468, 6.376], [-2.234, 4.468, 6.376], [2.243, 2.238, 8.126], [2.238, 6.702, 8.131], [0.008, 1.882, 9.826], [0.003, 7.043, 9.868], [-0.03, 4.464, 10.637], [-0.111, 8.498, 13.495], [-0.119, 3.992, 13.52], [2.116, 6.596, 13.548], [2.124, 2.144, 13.575], [-0.111, 4.474, 16.571], [4.354, 4.458, 16.457], [2.132, 6.369, 16.44], [2.117, 1.898, 16.491], [2.128, 2.387, 19.721], [2.116, 6.84, 19.744], [-0.116, 8.692, 19.634], [-0.103, 4.233, 19.607], [-0.119, 4.717, 22.852], [-0.117, 9.191, 22.808], [2.118, 6.618, 22.749], [-2.347, 6.622, 22.86]]}, "structure_relaxed_in_r2scan": {"lattice_angstrom": [[4.468, 4.468, 0.0], [-4.468, 4.468, 0.0], [2.184, 1.159, 42.237]], "species": ["Sb", "Sb", "Sb", "Sb", "Cd", "Te", "Te", "Cd", "Cd", "Te", "Te", "Zn", "Zn", "Te", "Te", "Cd", "Cd", "Te", "Te", "Zn", "Zn", "Te", "Te", "Cd", "Cd", "Te", "Te", "Zn", "Zn", "Te", "Te", "Cd", "Cd", "Te", "Te", "Cd", "Sb", "Sb", "Sb", "Sb", "Sb", "Sb", "Sb", "Sb", "Sb", "Sb", "Sb", "Sb", "Sb", "Sb", "Sb", "Sb"], "cartesian_positions_angstrom": [[2.195, 3.361, -16.23], [-2.292, 3.369, -16.223], [-0.049, 1.29, -16.192], [-0.037, 5.83, -16.18], [0.011, 4.763, -13.441], [-2.58, 4.421, -12.776], [2.601, 4.432, -12.771], [-2.197, 2.216, -11.029], [2.209, 2.214, -11.038], [0.002, 6.666, -9.314], [0.008, 2.23, -9.275], [0.0, -0.031, -7.848], [0.0, 4.465, -7.827], [2.234, 4.468, -6.376], [-2.234, 4.468, -6.376], [2.234, 2.234, -4.653], [2.234, 6.702, -4.653], [0.0, 6.702, -2.929], [0.0, 2.234, -2.929], [0.0, 0.0, -1.464], [0.0, 4.468, -1.464], [2.234, 4.468, 0.0], [-2.234, 4.468, 0.0], [2.234, 2.234, 1.724], [2.234, 6.702, 1.724], [0.0, 6.702, 3.447], [0.0, 2.234, 3.447], [0.0, 0.0, 4.912], [0.0, 4.468, 4.912], [2.234, 4.468, 6.376], [-2.234, 4.468, 6.376], [2.222, 2.234, 8.114], [2.237, 6.699, 8.108], [-0.008, 1.854, 9.852], [0.001, 7.046, 9.858], [-0.022, 4.455, 10.446], [-0.114, 8.684, 13.448], [-0.111, 4.18, 13.46], [2.12, 6.636, 13.438], [2.136, 2.169, 13.433], [-0.096, 4.442, 16.514], [4.363, 4.434, 16.489], [2.124, 6.529, 16.414], [2.125, 2.071, 16.445], [2.132, 2.315, 19.735], [2.137, 6.782, 19.79], [-0.109, 8.776, 19.735], [-0.106, 4.308, 19.737], [-0.094, 4.63, 22.975], [-0.088, 9.087, 22.982], [2.136, 6.703, 22.88], [-2.338, 6.732, 22.988]]}}], "notes_on_the_results": {"notes": ["along (001) this ordered alloy is a stack of pure planes, and the search tried only three of each face's four endings, so which parent compound's layer meets the contact, and a surplus of up to a plane, may come from that limit or from only a slight preference"]}, "run_times": ["structure search with the learned potential PET-MAD (52 atoms): 337 s on 16 vCPUs (AMD EPYC).", "r²SCAN relaxation in our DFT code (52 atoms): 79 s on 16 vCPUs (AMD EPYC).", "r²SCAN single point in our DFT code (52 atoms): 160 s on 16 vCPUs (AMD EPYC)."]}